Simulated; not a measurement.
{"formula": "RbSbS2", "space_group": "P-1", "property": "orbital make-up of the electronic states", "method": {"name": "r²SCAN+rVV10, with Löwdin's projections of the states", "program": "our DFT code", "known_error": "In our tests on 61 crystals, our DFT code and VASP agreed within 0.05 eV on a centre and 1 point on a share nine times in ten, but another choice of orbitals often changes a share by 10 to 60% of itself, and typically moves a centre by 0.1 eV, or by 0.3 for an early metal's d and 0.7 for a metal's p."}, "notes": ["Our DFT code projects the states on free atoms' orbitals, made orthogonal by Löwdin's method, and our own script averages over energy, so counts and shares are approximate.", "A shell's centre is the mean energy of the middle 80% of its filled states, over all its element's atoms, and its marks are the means around their 10% and 90% points. Its count includes its share of the bonds, so a formally empty shell has one too.", "Energies are from the valence-band top, and states are counted down to −17 eV. A shell may have gaps between its marks, so its centre is a mean and needn't be a level. Weight in a distant band can pull a mark far out, and the centre too.", "The shares of the highest filled and the lowest empty state are means over any states that are degenerate with them. Those within 0.3 eV can differ, since a flatter band nearby can outweigh that state.", "The rest of the states lies in shells that aren't named, such as most elements' outer s, or in no orbital, as between the atoms. Most metals' empty p shells aren't projected on, so their neighbours' counts and shares take in part of that weight.", "These states are calculated without spin–orbit coupling, which would split Rb 4p and Sb 5p.", "The remaining notes are on the crystal's structure and ground state.", "A measured crystal that otherwise matches it is reported with a distortion to a lower symmetry, which the calculated one lacks.", "The gap in r²SCAN+rVV10 is typically 20 to 30% too narrow, by our tests."], "caution": "The crystal's structure or ground state is in some doubt; see the notes after the results.", "values": {"filled_shells": {"Rb 4p": {"electrons_per_atom": 6.0, "centre_eV": -10.16, "lower_mark_eV": -10.3, "upper_mark_eV": -10.0}, "Sb 5s": {"electrons_per_atom": 1.8, "centre_eV": -8.16, "lower_mark_eV": -13.4, "upper_mark_eV": -1.5}, "Sb 5p": {"electrons_per_atom": 2.5, "centre_eV": null, "lower_mark_eV": null, "upper_mark_eV": -1.1}, "S 3p": {"electrons_per_atom": 4.8, "centre_eV": -1.83, "lower_mark_eV": -4.8, "upper_mark_eV": -0.3}}, "shares_within_0.3_eV_of_the_valence_band_top_percent": {"S 3p": 77, "Sb 5p": 10, "Sb 5s": 10, "the rest": 3}, "shares_within_0.3_eV_of_the_conduction_band_bottom_percent": {"Sb 5p": 53, "S 3p": 25, "Sb 5s": 4, "the rest": 18}, "shares_of_the_highest_filled_state_percent": {"S 3p": 77, "Sb 5p": 11, "Sb 5s": 10, "the rest": 2}, "shares_of_the_lowest_empty_state_percent": {"Sb 5p": 54, "S 3p": 24, "Sb 5s": 5, "the rest": 17}}, "structure": {"cell": {"a": 6.449, "b": 6.466, "c": 12.098, "alpha": 101.12, "beta": 99.45, "gamma": 103.98}, "sites": [["Rb", "2i", 0.1703, 0.436, 0.3467], ["Rb", "2i", 0.2116, 0.8905, 0.078], ["Sb", "2i", 0.2848, 0.9875, 0.5871], ["Sb", "2i", 0.3054, 0.4164, 0.8462], ["S", "2i", 0.2614, 0.0236, 0.8179], ["S", "2i", 0.2918, 0.3752, 0.6239], ["S", "2i", 0.3053, 0.4224, 0.0921], ["S", "2i", 0.328, 0.983, 0.3666]], "relaxed_in": "r²SCAN+rVV10", "starting_structure": "a measured one from the Crystallography Open Database"}, "ground_state": {"method": "r²SCAN+rVV10", "program": "our DFT code", "energy_above_hull_meV_per_atom": 0, "magnetic_order": "none"}, "notes_on_the_results": {"notes": ["Part of Sb 5p lies far down, among the s bands, which pull its lower mark down to −11.7 eV, and can pull its centre too, which comes out at −3.83 eV, so neither is given as a value.", "The highest energy at which Rb 4p holds most of the states is −9.95 eV, and the next band begins 1.10 eV above that.", "The remaining notes are on the crystal's structure and ground state.", "The crystal's relaxation began in space group P1 with 16 atoms in the primitive cell, and ended within 0.03 Å of the higher symmetry of space group P-1.", "Only estimates put some other structures of this formula higher, so one may still be lower. They rest partly on a stored DFT result in our DFT code's r²SCAN, shifted by a fit to the scale of our DFT code's r²SCAN+rVV10, and partly on a structure that a learned potential relaxed, and DFT didn't."]}, "run_times": {"this_property": ["Our DFT code, r²SCAN+rVV10 single point with density of states (16 atoms, 48 k-points, 405-point k-mesh for the density of states): 2.2 min on 16 vCPUs (AMD EPYC)."]}}